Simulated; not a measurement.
{"formula": "Na2CuP2O7", "space_group": "C2/c", "property": "lattice thermal conductivity", "of": {"temperature_K": 300}, "method": {"name": "the phonons' Boltzmann equation with three-phonon, four-phonon and isotope scattering but none by spins, and wave-like tunnelling between branches, on forces from r²SCAN", "program": "The DFT code, phono3py 4.13 and FourPhonon 1.3, with our own scripts for the force constants", "known_error": "In our test of r²SCAN near 300 K on 44 crystals that are bonded in three dimensions, it lay typically 13% above single crystals' measured values and 50% above polycrystals', and one in ten was off by a factor of 2. None of those was a metal or a magnet, or held hydrogen."}, "notes": ["The conductivity is a mean over directions, for the perfect lattice as it is at 0 K, whether or not that survives to this temperature.", "The force constants were fitted to the forces in 70 randomly displaced supercells, with Born charges found by perturbation theory with PBEsol+U, on the crystal as relaxed in that, with a U of 7 eV on Cu.", "The forces are those of the antiferromagnetic state that was calculated, at 0 K. Heat that the spins carry is left out, and so is their scattering of phonons. That scattering would lower the lattice's part, above all where the spins are disordered. In our test at 300 K, MnF₂, MnO and MnTe, and NiO and Fe₂O₃ with a U, came out at 0.7 to 1.4 times their measured conductivities, but Cr₂O₃ at 3.4 times.", "The strongest bonds set the cubic forces' share, which says little of a loosely held atom.", "The carriers' medians are weighted by the heat that each mode carries, and that of the free path needn't be the product of the other two. These medians follow whichever modes still carry the heat, so more scattering can raise them.", "Branches are counted from the lowest at each wavevector.", "The phonons' mesh has 270 wavevectors, and a listed mode's share of the heat is that of all its equivalent wavevectors together. The modes nearest Γ also stand for the longer waves that the mesh misses, so their shares, and those of the lowest frequencies, depend on the mesh. The four-phonon rates are sampled at random, so the lifetime and share of a mode that is scattered mostly that way can be far off.", "Tunnelling between branches is in the conductivity, and is left out of the shares of the heat and of the medians.", "An element's sites are numbered in the order in which the structure lists them.", "The heat capacity and the diffusivity too are the vibrations' alone.", "Wavevectors q are in the reciprocal axes of the conventional cell.", "The remaining notes are on the crystal's structure and ground state.", "r²SCAN can choose the wrong magnetic order, or give one to a crystal that really has none."], "caution": "The crystal's structure or ground state is in some doubt; see the notes after the results.", "structure": {"cell": {"a": 14.594, "b": 5.749, "c": 7.984, "beta": 114.61}, "sites": [["Na", "8f", 0.2289, 0.1397, 0.2984], ["Cu", "4a", 0, 0, 0], ["P", "8f", 0.1052, 0.342, 0.8443], ["O", "4e", 0, 0.5179, 0.25], ["O", "8f", 0.1015, 0.2159, 0.0101], ["O", "8f", 0.1086, 0.1687, 0.6996], ["O", "8f", 0.1892, 0.4848, 0.3985]], "relaxed_in": "r²SCAN", "starting_structure": "a measured one from the Crystallography Open Database"}, "values": {"conductivity_W_per_m_K": 1.7, "conductivity_by_axis_W_per_m_K": {"a": 1.6, "b": 1.4, "c": 1.9}, "principal_conductivities_W_per_m_K": [1.4, 1.6, 2.2], "isotopically_pure_conductivity_W_per_m_K": 1.7, "conductivity_in_100_nm_grains_W_per_m_K": 1.5, "conductivity_by_axis_within_one_100_nm_grain_W_per_m_K": {"a": 1.4, "b": 1.2, "c": 1.6}, "frequency_below_which_heat_is_carried_in_100_nm_grains_cm-1": {"50%": 53, "90%": 236}, "percent_of_heat_by_the_lowest_three_branches_in_100_nm_grains": 61, "lattice_thermal_diffusivity_mm2_per_s": 0.77, "isochoric_heat_capacity_MJ_per_m3_K": 2.23, "heat_carriers": {"median_free_path_nm": 14, "median_speed_km_per_s": 2.5, "median_lifetime_ps": 5.0, "percent_of_heat_capacity_that_carries_half_the_heat": 0.55}, "frequency_below_which_heat_is_carried_cm-1": {"50%": 47, "90%": 219}, "percent_of_heat_by_frequency_cm-1": {"0 to 50": 55, "50 to 100": 21, "100 to 150": 6, "150 to 200": 6, "200 to 250": 6, "250 to 300": 1, "300 to 350": 1, "over 350": 5}, "percent_of_heat_by_branch": {"1": 34, "2": 20, "3": 15, "4": 3, "5": 2, "6": 2, "7 to 72": 24}, "modes_that_carry_the_most_heat": [{"branch": 1, "at": "q = (1/3, 0, 0)", "equivalent_wavevectors": 2, "frequency_cm-1": 25, "speed_km_per_s": 3.0, "lifetime_ps": 28, "percent_of_heat": 3.7}, {"branch": 1, "at": "q = (1/3, 1/9, −1/5)", "equivalent_wavevectors": 4, "frequency_cm-1": 27, "speed_km_per_s": 2.4, "lifetime_ps": 24, "percent_of_heat": 3.5}, {"branch": 3, "at": "q = (0, 1/9, 0)", "equivalent_wavevectors": 2, "frequency_cm-1": 30, "speed_km_per_s": 4.3, "lifetime_ps": 17, "percent_of_heat": 3.5}, {"branch": 1, "at": "q = (0, 1/9, 0)", "equivalent_wavevectors": 2, "frequency_cm-1": 18, "speed_km_per_s": 2.7, "lifetime_ps": 41, "percent_of_heat": 3.3}, {"branch": 1, "at": "q = (0, 0, 1/5)", "equivalent_wavevectors": 2, "frequency_cm-1": 24, "speed_km_per_s": 2.6, "lifetime_ps": 31, "percent_of_heat": 3.3}, {"branch": 1, "at": "q = (1/3, 0, −1/5)", "equivalent_wavevectors": 2, "frequency_cm-1": 29, "speed_km_per_s": 3.6, "lifetime_ps": 16, "percent_of_heat": 3.2}, {"branch": 1, "at": "q = (0, 1/9, 1/5)", "equivalent_wavevectors": 4, "frequency_cm-1": 28, "speed_km_per_s": 2.4, "lifetime_ps": 21, "percent_of_heat": 3.1}, {"branch": 1, "at": "q = (1/3, 1/9, 0)", "equivalent_wavevectors": 4, "frequency_cm-1": 29, "speed_km_per_s": 2.6, "lifetime_ps": 19, "percent_of_heat": 3.0}], "heat_capacity_weighted_anharmonic_linewidth_percent_of_frequency": 4.0, "cubic_forces_at_classical_thermal_displacements_percent_of_harmonic": 14, "four_phonon_percent_of_heat_carrying_phonons_scattering": 24, "tunnelling_percent_of_conductivity": 25}, "ground_state": {"method": "r²SCAN", "program": "dft", "energy_above_hull_meV_per_atom": 0, "magnetic_order": "antiferromagnetic"}, "notes_on_the_results": {"notes": ["The direction of the lowest principal value lies along b.", "The conductivity would be 30% higher without four-phonon scattering, and unchanged in the relaxation-time approximation.", "Our own correction for the longest sound waves, which phono3py's mesh samples poorly, gives 14% of the conductivity.", "The grains' walls are taken to scatter every phonon. The conductivity in grains includes 0.44 W/(m K) of tunnelling, which was calculated again with the walls' scattering added to the modes' widths. The values by axis within one grain include tunnelling.", "Tunnelling isn't calculated again for the mean values without four-phonon scattering and with one isotope of each element, but is held at 0.44 W/(m K).", "By the fitted force constants, the lowest optical mode at Γ is 79 cm⁻¹, with 54% of its kinetic energy on Cu and 37% on O (13% on O3 and 11% on O2); and the lowest mode of the waves that double the cell, at q = (1/2, 1/2, 1/2), is 49 cm⁻¹, with 44% of its kinetic energy on O (16% on O4 and 14% on O2), 22% on P, 18% on Cu and 17% on Na. A mode can be low because its atoms are heavy, so these shares needn't show which atom is held most loosely.", "A separate calculation of its harmonic spectrum, by frozen waves, found no imaginary mode at its own wavevectors.", "The remaining notes are on the crystal's structure and ground state.", "Without a U, the gap in r²SCAN of a compound with moments on an open d shell can be several times too narrow."]}, "run_times": {"this_property": ["Drawing of randomly displaced supercells: 2 s on 4 vCPUs (AMD EPYC).", "r²SCAN single point, 74 runs (spin-polarised): from 13 s (72 atoms, 6 k-points) to 1.7 min (120 atoms, 12 k-points) on 16 vCPUs (AMD EPYC), summing to 52 min.", "PBEsol+U single point, 3 runs (24 atoms, spin-polarised): from 8 s (36 k-points) to 21 s (135 k-points) on 16 vCPUs (AMD EPYC), summing to 40 s.", "PBEsol+U single point, 2 runs (24 atoms, 24 k-points, spin-polarised, light settings): 13 to 14 s each on 4 vCPUs (AMD EPYC).", "PBEsol+U search for the lowest filling of the orbitals, 2 runs (24 atoms, 12 k-points, spin-polarised, light settings): 14 to 15 s each on 4 vCPUs (AMD EPYC).", "PBEsol+U relaxation (24 atoms, 36 k-points, spin-polarised, 7 steps): 21 s on 16 vCPUs (AMD EPYC).", "PBEsol+U single point with band energies, 2 runs (24 atoms, 135 k-points, spin-polarised): 29 s (bands at 153 k-points) and 34 s (bands at 92 k-points) on 16 vCPUs (AMD EPYC).", "PBEsol+U DFPT permittivity and Born charges with their ground state (24 atoms, 48 k-points, further k-points of its own for the field's response, spin-polarised): 65 s on 16 vCPUs (AMD EPYC).", "phono3py and FourPhonon, phonon Boltzmann transport with three-phonon scattering and randomly sampled four-phonon processes, after a fit of force constants to given forces (24 atoms, 270 three-phonon q-points): 8.2 min on 16 vCPUs (AMD EPYC).", "Together these used 17 vCPU-hours."]}}